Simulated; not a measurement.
{"formula": "Mn2Fe3Ga3", "space_group": "Pmmm", "property": "magnetic moments under pressure", "method": {"name": "r²SCAN, from cells of slightly less and more volume with the shape and atoms relaxed, at 0 K", "program": "dft", "known_error": "In our tests of r²SCAN on three strongly magnetic metals, the net moment's fall with pressure was within 12% of the measured one in two of them, but three times too small in YFe₂, and in 29 crystals whose d ln m/d ln V was 1 or more, another meta-GGA found no magnetic order in half, and typically differed by a factor of two in the rest."}, "notes": ["The remaining notes are on the crystal's structure and ground state.", "r²SCAN puts the magnetic metals Cr, Fe and Co too low in energy beside many of their compounds, so one that has been made can seem unstable, most of all where that element is among its competing phases.", "r²SCAN can give a metal moments that are too large, or that the real one lacks, and can choose the wrong order."], "values": {"log_moment_slope_with_log_volume": 1.01, "hydrostatic_bulk_modulus_GPa": 114}, "structure": {"cell": {"a": 3.697, "b": 3.632, "c": 7.712}, "sites": [["Mn", "2q", 0, 0, 0.2509], ["Fe", "1b", 0.5, 0, 0], ["Fe", "1e", 0, 0.5, 0], ["Fe", "1g", 0, 0.5, 0.5], ["Ga", "1d", 0.5, 0, 0.5], ["Ga", "2t", 0.5, 0.5, 0.2375]], "relaxed_in": "r²SCAN", "starting_structure": "a calculated one from the Alexandria database"}, "ground_state": {"method": "r²SCAN", "program": "dft", "energy_above_hull_meV_per_atom": 47, "magnetic_order": "ferromagnetic"}, "notes_on_the_results": {"notes": ["With 2% less and more volume (steps of 0.02 in ln V), and the shape and atoms relaxed, in the same magnetic order, the pressure changes by +2.55 and −2.02 GPa, which is a bulk modulus of 114 GPa. Each 1% of volume changes a by 0.38%, b by 0.28% and c by 0.34%.", "The integral of the spin density's size, which is 1.92 μB per atom, changes by −1.79% when squeezed and by +2.23% when stretched, so d ln m/d ln V is 1.01. The net moment changes by −0.220 and +0.304 μB per formula unit."]}, "run_times": {"this_property": ["r²SCAN relaxation in a fixed cell, 8 runs (8 atoms, 880 k-points, spin-polarised): from 19 s (2 steps) to 34 s (4 steps) on 16 vCPUs (AMD EPYC), summing to 3.6 min."]}}